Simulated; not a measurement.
{"formula": "CsErP4O12", "space_group": "P2_1/c", "property": "band gap under pressure", "method": {"name": "r²SCAN, from cells of slightly less and more volume with the shape and atoms relaxed, at 0 K", "program": "our DFT code", "known_error": "In our tests of r²SCAN on nine mostly stiff crystals without moments, the gap's dE/d ln V was on average 1.0 eV from the measured one and its dE/dP 7 meV per GPa, though a soft crystal's error per GPa can be many times that; none of those tests used our PAW files with 4f in the core."}, "notes": ["With 4f held in the core, the band edges are those of the other electrons, and the real crystal may have a 4f level between them.", "The remaining notes are on the crystal's structure and ground state.", "Er is calculated as trivalent, with its 4f electrons held in the core, so their moment and levels are left out. Its PAW file is pslibrary's, regenerated with an added f projector that was set by agreement with VASP.", "The gap in r²SCAN is usually too narrow, but the 4f levels that are left out, above all Pr's and Tb's, can really lie inside a wide gap, and make the real one narrower still."], "values": {"gap_slope_with_pressure_meV_per_GPa": 73.5, "gap_slope_with_log_volume_eV": -4.82, "least_direct_gap_slope_with_log_volume_eV": -4.87, "hydrostatic_bulk_modulus_GPa": 65.5}, "structure": {"cell": {"a": 10.209, "b": 8.83, "c": 12.809, "beta": 123.39}, "sites": [["Cs", "4e", 0.2178, 0.0642, 0.0408], ["Er", "4e", 0.3161, 0.7267, 0.8191], ["P", "4e", 0.0302, 0.0264, 0.2876], ["P", "4e", 0.1995, 0.6117, 0.0277], ["P", "4e", 0.3305, 0.1724, 0.3715], ["P", "4e", 0.391, 0.0905, 0.7437], ["O", "4e", 0.0402, 0.5472, 0.907], ["O", "4e", 0.0799, 0.5852, 0.7281], ["O", "4e", 0.1274, 0.5956, 0.2934], ["O", "4e", 0.1603, 0.1583, 0.3509], ["O", "4e", 0.1633, 0.7137, 0.1012], ["O", "4e", 0.2707, 0.0463, 0.6003], ["O", "4e", 0.2835, 0.2078, 0.7609], ["O", "4e", 0.2964, 0.6728, 0.9834], ["O", "4e", 0.3748, 0.0277, 0.3396], ["O", "4e", 0.4238, 0.5442, 0.3242], ["O", "4e", 0.4346, 0.2445, 0.4955], ["O", "4e", 0.4757, 0.6758, 0.7437]], "relaxed_in": "r²SCAN", "starting_structure": "a calculated one from the Materials Project"}, "ground_state": {"method": "r²SCAN", "program": "our DFT code", "energy_above_hull_meV_per_atom": 0, "band_gap_eV": 6.51, "magnetic_order_without_4f_moments": "none"}, "notes_on_the_results": {"notes": ["With 2% less and more volume (steps of 0.02 in ln V), and the shape and atoms relaxed, the pressure changes by +1.38 and −1.24 GPa, which is a bulk modulus of 65.5 GPa. Each 1% of volume changes a by 0.45%, b by 0.29% and c by 0.19%, and the angles too.", "The r²SCAN gap changes by +98 meV when squeezed and by −95 meV when stretched, so dE/d ln V is −4.82 eV and dE/dP is 73.5 meV per GPa.", "The least direct gap changes by +99 meV when squeezed and by −96 meV when stretched, so its dE/d ln V is −4.87 eV and its dE/dP is 74.4 meV per GPa."]}, "run_times": {"this_property": ["Our DFT code, r²SCAN relaxation in a fixed cell, 7 runs (72 atoms, 48 k-points): from 90 s (4 steps) to 2.8 min (7 steps) on 16 vCPUs (Intel Xeon), summing to 15 min.", "Our DFT code, r²SCAN single point with band energies, 3 runs (72 atoms, 18 k-points, bands at 36 k-points): 54 to 66 s each on 16 vCPUs (Intel Xeon), summing to 3.0 min.", "Together these used 4.7 vCPU-hours."]}}